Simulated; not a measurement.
{"formula": "GdSiI", "space_group": "P-3m1", "property": "relaxed structure and formation energy", "method": {"name": "r²SCAN+rVV10", "program": "dft", "known_error": "On layered crystals in our tests, it missed measured formation enthalpies by 0.08 eV per atom and volumes by 1.9% on average. Its competing phases and elements may have used any of our builds. Put on one zero, their energies agreed within 0.13 meV per atom in nine of ten, but about one magnetic run in fifty ended in another state."}, "notes": ["A learned potential took the relaxation's first steps, and DFT finished it. No distortion of lower symmetry was looked for, except any that an order of spins or orbitals brings, so the crystal may be unstable against one.", "The values with spin–orbit coupling rest on a further run, with no atom moved and the spins started along c. All the others leave it out.", "The hull is built from a list of measured and predicted phases of these elements, in the same method. Most of those were relaxed by a learned potential and then loosely by DFT, which in a few left the potential's cell as it was.", "The states at the Fermi level are averaged over about 0.1 eV.", "Our list of phases has no other structure of this formula, so none was compared.", "Without a U, r²SCAN+rVV10 can turn an insulating oxide or halide with moments into a metal."], "caution": "Some of these results are doubtful; see the notes after them.", "structure": {"cell": {"a": 4.108, "c": 11.402}, "sites": [["Gd", "2c", 0, 0, 0.1675], ["Si", "2d", "1/3", "2/3", 0.0077], ["I", "2d", "1/3", "2/3", 0.6513]], "relaxed_in": "r²SCAN+rVV10", "before_relaxation": {"source": "a calculated one, made by putting other elements into a structure from the Materials Project or the Crystallography Open Database and relaxing it with the learned potential PET-OMat", "space_group": "P-3m1", "cell": {"a": 4.146, "c": 12.129}, "sites": [["Gd", "2c", 0, 0, 0.1576], ["Si", "2d", "1/3", "2/3", 0.0094], ["I", "2d", "1/3", "2/3", 0.671]]}}, "values": {"formation_energy_eV_per_atom": -1.164, "energy_above_hull_meV_per_atom": 0, "cohesive_energy_eV_per_atom": 4.68, "band_gap_eV": 0.0, "states_at_fermi_level_per_eV_per_atom": 0.26, "unenhanced_sommerfeld_coefficient_mJ_per_K2_per_mol_of_atoms": 0.61, "density_g_per_cm3": 6.22, "volume_Å3_per_atom": 27.77, "magnetic_order": "antiferromagnetic", "kind_of_order_is_decided_in_this_method": true, "net_moment_μB_per_formula_unit": 0.0, "formation_energy_with_spin_orbit_eV_per_atom": -1.156, "band_gap_with_spin_orbit_eV": 0.0, "states_at_fermi_level_with_spin_orbit_per_eV_per_atom": 0.26, "dimensions_of_bonding": 2, "is_polar": false, "nearest_neighbours_Å": {"Si–Si": 2.38, "Gd–Si": 2.99, "Gd–I": 3.15}, "neighbours": {"Gd": "6 Si (3 at 2.99 and 3 at 3.10 Å) and 3 I at 3.15 Å", "Si": "3 Si at 2.38 Å and 6 Gd (3 at 2.99 and 3 at 3.10 Å)", "I": "3 Gd at 3.15 Å [IGd₃ trigonal pyramid]"}, "shortest_distances_of_other_pairs_Å": {"Gd–Gd": 3.82}, "lowest_mixture_of_other_formulas": [{"formula": "Gd4Si4I3", "space_group": "C2/m", "share_of_atoms": 0.444, "formation_energy_eV_per_atom": -1.089, "structure_is_by_analogy": true}, {"formula": "GdI3", "space_group": "R-3", "share_of_atoms": 0.283, "formation_energy_eV_per_atom": -1.594, "structure_is_by_analogy": true}, {"formula": "Gd10Si17", "space_group": "Imm2", "share_of_atoms": 0.273, "formation_energy_eV_per_atom": -0.718, "structure_is_by_analogy": true}], "energy_above_that_mixture_meV_per_atom": -33}, "notes_on_the_results": {"notes": ["Through its 3 I, Gd shares corners with 6 Gd (Gd–I–Gd 82°). That count leaves out Si.", "The strongest bonds, judged by their lengths, form layers, and the shortest contact between those is I–I at 4.19 Å.", "The formation energy is relative to ferromagnetic hcp Gd, diamond Si and solid I₂.", "Its electrons could fill whole bands, but these overlap the next by at least 1.41 eV.", "r²SCAN+rVV10 can choose the wrong magnetic order in a metal."]}, "run_times": {"relaxation_and_ground_state": ["r²SCAN+rVV10 single point, 3 runs (6 atoms, spin-polarised): from 8 s (72 k-points) to 34 s (400 k-points, light settings) on 4 vCPUs (Intel Xeon), summing to 58 s.", "r²SCAN+rVV10 single point, 8 runs (spin-polarised, light settings): from 6 s (12 atoms, 200 k-points) to 47 s (24 atoms, 144 k-points) on 16 vCPUs (Intel Xeon), summing to 2.3 min.", "r²SCAN+rVV10 relaxation, 3 runs (6 atoms, spin-polarised): from 38 s (243 k-points, 5 steps) to 56 s (576 k-points, 5 steps) on 4 vCPUs (Intel Xeon 6975P-C), summing to 2.3 min.", "r²SCAN+rVV10 relaxation (6 atoms, 576 k-points, spin-polarised, 5 steps): 35 s on 16 vCPUs (Intel Xeon).", "r²SCAN+rVV10 single point with band energies (6 atoms, 576 k-points, bands at 166 k-points, spin-polarised): 20 s on 16 vCPUs (Intel Xeon).", "r²SCAN+rVV10 single point with density of states (6 atoms, 144 k-points, 1,152-point k-mesh for the density of states, spin-polarised): 16 s on 16 vCPUs (Intel Xeon).", "r²SCAN+rVV10+SOC single point with density of states (6 atoms, 144 k-points, 1,152-point k-mesh for the density of states): 47 s on 16 vCPUs (Intel Xeon).", "Together these used 82 vCPU-minutes."]}}